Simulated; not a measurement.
{"formula": "Hg2GeO4", "space_group": "Fddd", "property": "surface energy and band edges", "of": {"face": "(1 1 1)", "termination": "Hg, with O at 0.82 Å beneath it as cut"}, "method": {"name": "r²SCAN on a slab, with HSE06 for the band edges that are marked so", "program": "dft", "known_error": "In our tests on ten faces, ionisation energies were on average 0.4 eV off in HSE06 and 0.8 in r²SCAN, and up to 1.1 and 1.7 too low (MgO), and seven faces' affinities 0.3 and 0.4 eV off on average, and up to 0.9 and 1.2; the surface energy is untested."}, "notes": ["The band edges are the crystal's own, and leave out the face's states in the gap.", "Layers, chains or molecules can stay where the learned potential left them, with forces under the limit, so the outer atoms' moves are unsure.", "The cut breaks 4.9 Hg–O (2.06 Å) bonds per nm², besides 9.8 Hg–O (2.69 Å) contacts, for the two new faces together.", "The slab is bare and stoichiometric. A learned potential (PET-OMat) chose its cut and starting positions, from which r²SCAN relaxed it, with its middle held. A reconstruction may have been missed.", "The values leave out spin–orbit coupling.", "The remaining notes are on the crystal's structure and ground state.", "The gap in r²SCAN is typically 20 to 30% too narrow, by our tests."], "values": {"surface_energy_J_per_m2": 0.63, "ionisation_energy_eV": 6.45, "electron_affinity_eV": 4.88, "ionisation_energy_hse06_eV": 7.02, "electron_affinity_hse06_eV": 4.54, "gap_at_face_eV": 1.11, "filled_surface_states_above_valence_top_eV": 0.46, "tensile_surface_stress_averaged_over_directions_N_per_m": 0.6, "outer_atoms_move_out_from_slab_middle_A": {"Hg": -0.71}}, "structure": {"origin_choice": 2, "cell": {"a": 6.686, "b": 10.81, "c": 11.49}, "sites": [["Hg", "16f", 0.125, 0.4481, 0.125], ["Ge", "8a", 0.125, 0.125, 0.125], ["O", "32h", 0.0191, 0.272, 0.4589]], "relaxed_in": "r²SCAN", "starting_structure": "a measured one from the Crystallography Open Database", "slab": {"atoms": 56, "thickness_A": 20.4, "surface_cell": {"a": 6.36, "b": 6.65, "gamma": 105.3}}}, "ground_state": {"method": "r²SCAN", "program": "dft", "energy_above_hull_meV_per_atom": 2, "magnetic_order": "none"}, "notes_on_the_results": {"notes": ["Another cut of this face gives 0.71 J/m²."]}, "run_times": {"this_property": ["The learned potential PET-OMat, first guess at the structure, which DFT may not use (14 atoms): 10 s on 4 vCPUs (AMD EPYC).", "The learned potential PET-OMat, screening and relaxations of candidate slabs, 3 runs (at most 128 atoms): from 93 s (1 face) to 7.3 min (13 faces) on 16 vCPUs (Intel Xeon), summing to 11 min.", "r²SCAN relaxation in a fixed cell, 8 runs (9 k-points, cell with vacuum): from 13 s (28 atoms, 5 steps) to 44 s (84 atoms, 7 steps) on 16 vCPUs (AMD EPYC), summing to 3.4 min.", "r²SCAN single point, 8 runs: from 7 s (14 atoms, 80 k-points) to 34 s (56 atoms, 4 k-points, cell with vacuum) on 4 vCPUs (AMD EPYC), summing to 2.4 min.", "r²SCAN single point, 7 runs (cell with vacuum): from 15 s (56 atoms, 9 k-points) to 38 s (56 atoms, 16 k-points) on 16 vCPUs (AMD EPYC), summing to 2.8 min.", "r²SCAN single point with band energies, 4 runs (bands at 20 k-points, cell with vacuum): from 26 s (42 atoms, 16 k-points) to 62 s (84 atoms, 9 k-points) on 16 vCPUs (AMD EPYC), summing to 3.1 min.", "r²SCAN single point with band energies, 2 runs (14 atoms, bands at 1 k-point): 7 s (45 k-points) and 7 s (32 k-points) on 4 vCPUs (AMD EPYC).", "HSE06 single point with band energies (14 atoms, 45 k-points, bands at 3 k-points): 19 s on 16 vCPUs (AMD EPYC).", "HSE06 single point, 4 runs (4 k-points, cell with vacuum): from 13 s (28 atoms) to 79 s (56 atoms) on 16 vCPUs (AMD EPYC), summing to 2.5 min.", "Together these used 6.3 vCPU-hours.", "These runs were for 4 cuts of its faces together."]}}